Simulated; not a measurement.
{"formula": "Ba2Al", "space_group": "C2/m", "property": "magnetic moments under pressure", "method": {"name": "r²SCAN+rVV10, from cells of slightly less and more volume with the shape and atoms relaxed, at 0 K", "program": "dft", "known_error": "In our tests of r²SCAN on three strongly magnetic metals, the net moment's fall with pressure was within 12% of the measured one in two of them, but three times too small in YFe₂, and in 29 crystals whose d ln m/d ln V was 1 or more, another meta-GGA found no magnetic order in half, and typically differed by a factor of two in the rest."}, "caution": "Some of these results are doubtful; see the notes after them.", "structure": {"cell": {"a": 18.144, "b": 4.6, "c": 6.923, "beta": 102.82}, "sites": [["Ba", "4i", 0.0821, 0, 0.2904], ["Ba", "4i", 0.3429, 0, 0.1737], ["Al", "4i", 0.2629, 0, 0.6047]], "relaxed_in": "r²SCAN+rVV10", "starting_structure": "a calculated one from the Alexandria database"}, "values": {"log_moment_slope_with_log_volume": -0.98, "hydrostatic_bulk_modulus_GPa": 13.0}, "ground_state": {"method": "r²SCAN+rVV10", "program": "dft", "energy_above_hull_meV_per_atom": 41, "magnetic_order": "ferromagnetic", "kind_of_order_is_decided_in_this_method": false}, "notes_on_the_results": {"notes": ["With 2% less and more volume (steps of 0.02 in ln V), and the shape and atoms relaxed, in the same magnetic order, the pressure changes by +0.27 and −0.25 GPa, which is a bulk modulus of 13.0 GPa. Each 1% of volume changes a by 0.30%, b by 0.22% and c by 0.46%, and the angles too.", "The integral of the spin density's size, which is 0.45 μB per atom, changes by +1.82% when squeezed and by −2.10% when stretched, so d ln m/d ln V is −0.98. The net moment changes by +0.009 and −0.012 μB per formula unit.", "Its elastic constants didn't settle whether the structure is mechanically stable, and these results are for it with its symmetry kept.", "The remaining notes are on the crystal's structure and ground state.", "The crystal's strongest bonds, judged by their lengths, formed layers before its relaxation, and now form a three-dimensional network.", "The magnetic order is undecided, since a rougher run with opposed spins, which are slight within the atomic spheres, ended near or below parallel spins and wasn't followed up. DFT often gives a metal weak moments that the real one lacks, so this one's may not be real."]}, "run_times": {"this_property": ["r²SCAN+rVV10 relaxation in a fixed cell, 9 runs (6 atoms, 336 k-points, spin-polarised): from 28 s (1 step) to 58 s (4 steps) on 16 vCPUs (AMD EPYC), summing to 5.9 min."]}}